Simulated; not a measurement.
{"formula": "RbUO3Cl", "space_group": "P2_1/m", "property": "lattice thermal conductivity", "of": {"temperature_K": 600}, "method": {"name": "the phonons' Boltzmann equation with three-phonon, four-phonon and isotope scattering, and wave-like tunnelling between branches, on forces from r²SCAN", "program": "The DFT code, phono3py 4.13 and FourPhonon 1.3, with our own scripts for the force constants", "known_error": "In our tests near 300 K, some in PBEsol, crystals that were too anharmonic for this method or had imaginary modes came out at 0.3 to 4 times the measured value."}, "notes": ["Wavevectors q are in the reciprocal axes of the conventional cell.", "The vibrations are calculated without spin–orbit coupling, which can shift them with such heavy atoms.", "The remaining notes are on the crystal's structure and ground state.", "Where empty 5f levels set the gap, that in r²SCAN can be far narrower than a hybrid functional's, and we haven't tested it against measurement.", "With spin–orbit coupling a gap in r²SCAN is usually too narrow, so it needn't be nearer the real one than the gap without."], "caution": "Some of these results are doubtful; see the notes after them.", "structure": {"cell": {"a": 7.4, "b": 4.121, "c": 8.642, "beta": 104.7}, "sites": [["Rb", "2e", 0.1429, 0.25, 0.249], ["U", "2e", 0.3813, 0.25, 0.8252], ["O", "2e", 0.1594, 0.25, 0.8821], ["O", "2e", 0.5517, 0.25, 0.0845], ["O", "2e", 0.5918, 0.25, 0.7542], ["Cl", "2e", 0.78, 0.25, 0.4196]], "relaxed_in": "r²SCAN", "starting_structure": "a measured one from the Crystallography Open Database"}, "values": {"conductivity_W_per_m_K": null}, "ground_state": {"method": "r²SCAN", "program": "dft", "energy_above_hull_meV_per_atom": 0, "magnetic_order": "none"}, "notes_on_the_results": {"notes": ["The conductivity isn't settled, since at 600 K the calculated widths of its phonons are on average 13.4% of their frequencies, and we trust this perturbation theory only up to 8%. Without four-phonon scattering, whose calculated rates are unsure once they are so high, the mean width would be 7.1%. The fitted force constants give no imaginary phonon.", "The solution itself came to 0.67 W/(m K), as a mean over directions. That and the figures below may be far off, and count as no values. In our tests, crystals that were too anharmonic mostly came out at 0.4 to 0.9 times their measured conductivities, but CuI at 4 times. The force constants were fitted to the forces in 118 randomly displaced supercells, with Born charges found by perturbation theory with r²SCAN.", "By direction, the solution came to 0.47 W/(m K) along a, 1.24 along b and 0.31 along c, and its principal values are 0.29, 0.47 and 1.24. The lowest lies 3° from the normal to a and b.", "The heat capacity is 1.85 MJ/(m³ K). In displacements as large as classical thermal motion's, the cubic forces are 23% of the harmonic ones. The strongest bonds set that figure, which says little of a loosely held atom. Over all the modes, most of which carry little heat, the phonons' widths are on average 13.4% of their frequencies, and would be 7.1% without four-phonon scattering. Four-phonon collisions make 32% of the scattering of those that carry the heat.", "Half of the heat is carried by phonons below 75 cm⁻¹, and nine tenths below 547, in a spectrum that reaches 907 and whose widest gap runs from 609 to 765. Half is carried by free paths of over 1.2 nm, in modes that hold 4.5% of the heat capacity. Half is carried by phonons that are faster than 2.0 km/s, and half by those that live longer than 0.57 ps. These medians follow whichever modes still carry the heat, so more scattering can raise them. Those figures are of the mean over directions. In the worst one, half of the heat is carried by modes that hold 0.38% of the heat capacity, and the carriers' velocities have a median component that way of 1.1 km/s, and their lifetimes a median of 1.9 ps. In the best, those are 3.3%, 2.1 km/s and 0.38 ps.", "By frequency, in steps of 100 cm⁻¹ from zero, the shares of the heat are 55, 7, 5, 5, 14, 10 and 0%, with 5% above 700. By branch, counted from the lowest at each wavevector, the first 6 carry 11, 14, 16, 3, 3 and 2%, and the other 30 together 51%.", "These are the 8 modes with the largest shares of the heat on this mesh of 735 wavevectors, each with its number of equivalent wavevectors, its frequency, speed and lifetime, and their joint share: branch 3 at q = (0, 1/15, 0), ×2, 24 cm⁻¹, 4.3 km/s, 7.8 ps, 2.6%; branch 3 at q = (0, 1/15, 1/7), ×4, 26 cm⁻¹, 3.8 km/s, 4.5 ps, 2.1%; branch 3 at q = (1/7, 0, 0), ×2, 19 cm⁻¹, 2.8 km/s, 9.4 ps, 1.7%; branch 3 at q = (1/7, 1/15, 0), ×4, 31 cm⁻¹, 3.7 km/s, 3.1 ps, 1.5%; branch 2 at q = (1/7, 1/15, 0), ×4, 17 cm⁻¹, 1.9 km/s, 10 ps, 1.3%; branch 3 at q = (1/7, 1/15, −1/7), ×4, 31 cm⁻¹, 3.5 km/s, 2.8 ps, 1.2%; branch 3 at q = (1/7, 0, −1/7), ×2, 21 cm⁻¹, 2.7 km/s, 6.5 ps, 1.0%; branch 2 at q = (1/7, 1/15, −1/7), ×4, 19 cm⁻¹, 1.9 km/s, 8.1 ps, 1.0%. The modes nearest Γ also stand for the longer waves that the mesh misses, so their shares, and those of the lowest frequencies, depend on the mesh. The four-phonon rates are sampled at random, so the lifetime and share of a mode that is scattered mostly that way can be far off.", "It would be 46% higher without four-phonon scattering, the same with one isotope of each element, and 2% lower by relaxation times, which treat every collision as resisting the flow. Tunnelling between modes gives 37% of it, or 0.25 W/(m K), which is left out of the shares of the heat above. Our own correction for the longest sound waves, which phono3py's mesh samples poorly, gives 5% of the conductivity. In grains of 100 nm, whose walls scatter every phonon, it is 0.65 W/(m K), or 97% as much. That includes 0.25 W/(m K) of tunnelling, which was calculated again with the walls' scattering added to the modes' widths. Of the heat in those grains, tunnelling aside, half is carried below 86 cm⁻¹ and nine tenths below 550, and the lowest three branches carry 38%. With tunnelling, the conductivity within such a grain is 0.45 W/(m K) along a, 1.21 along b and 0.30 along c. Tunnelling isn't calculated again for the mean values without four-phonon scattering and with one isotope of each element, but is held at 0.25 W/(m K).", "By the fitted force constants, the lowest optical mode at Γ is 38 cm⁻¹, moving the atoms mostly along a, with 44% of its kinetic energy on U, 31% on Rb, 12% on Cl and 12% on O; and the lowest mode of the waves that double the cell, at q = (0, 0, 1/2), is 21 cm⁻¹, moving the atoms mostly along a, with 63% of its kinetic energy on U, 21% on Rb and 14% on O. Under 40 cm⁻¹ the fit can be off by tens of cm⁻¹, and can hide a weak instability. A mode can be low because its atoms are heavy, so these shares needn't show which atom is held most loosely.", "At 600 K its phonons are strongly damped. Heat then also shifts their frequencies, which is left out, and can change the value by a third or more.", "A separate calculation of its harmonic spectrum, by frozen waves, found no imaginary mode at its own wavevectors."]}, "run_times": {"this_property": ["Drawing of randomly displaced supercells: 2 s on 4 vCPUs (AMD EPYC).", "r²SCAN single point, 62 runs: from 7 s (60 atoms, 4 k-points) to 23 s (60 atoms, 2×2×2 k-mesh) on 16 vCPUs (AMD EPYC), summing to 13 min.", "r²SCAN single point, 60 runs: from 16 s (36 atoms, 4 k-points) to 65 s (60 atoms, 3 k-points) on 4 vCPUs, summing to 32 min.", "r²SCAN DFPT permittivity and Born charges with their ground state (12 atoms, 72 k-points, 96-point k-mesh for the field's response in a reduced basis, 240-point k-mesh for the sum of the electric susceptibility): 2.4 min on 16 vCPUs (AMD EPYC).", "phono3py and FourPhonon, phonon Boltzmann transport with three-phonon scattering and randomly sampled four-phonon processes, after a fit of force constants to given forces (12 atoms, 735 three-phonon q-points): 5.0 min on 16 vCPUs (AMD EPYC).", "Together these used 7.6 vCPU-hours."]}}